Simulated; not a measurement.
{"film": "amorphous In–Ga–Zn oxide (In:Ga:Zn = 10:1:1)", "defect": "one added H", "method": "Plane-wave PAW DFT in VASP 6.6.1, with the potentials In_d, Ga_d_GW, Zn, O and H, at 450 eV, in a periodic amorphous cell of about 72 metal atoms, made self-consistent at the one k-point (¼, ¼, ¼). Each run begins with a rough one in PBEsol, which in a charged cell gives a BRMIX warning, as it starts from neutral atoms. Every run is a single point at a structure that r²SCAN relaxed in our DFT code, in a cell that a learned potential had quenched. A defect's structure is a minimum from a search about one site. It needn't be the lowest there, nor its charge the stable one. The cell has one defect for about 100 O, and a uniform background cancels any charge. Its O are matched to the perfect film's by the least movement, which also names any vacant site, and a distance from the defect is from the nearest of that site and its H. r²SCAN and LAK are meta-GGAs, and HSE06 is a screened hybrid. A quadrupole coupling, as NMR sees it, is C_Q = eQV_zz/h, where V_zz is the largest principal value in size of the electric field gradient at the nucleus, with the atoms at rest and no spin. η is that tensor's asymmetry, from 0 to 1, and near 1 the sign of C_Q means little. Q is 2.85783 for ²H, −25.58 for ¹⁷O, 772 for ¹¹⁵In, 107 for ⁷¹Ga and 122 for ⁶⁷Zn, in mb (Pyykkö, Mol. Phys. 116, 1328, 2018), the last good to 8%. The cores are frozen, so their polarisation is left out. The atoms described are any H, any hydroxyl's O, the nearest metal to any H on metal and, where electrons are trapped, the nearby metal or pair of metals whose spheres gain most s electrons in r²SCAN. Beside an H, those must also match the metals that hold the electrons in our DFT code. If that leaves no O or no metal, the most changed one is added, which is that within 4 Å whose 1s level the defect moves most, up or down. In, Ga and Zn count as bonded to O within 2.65, 2.35 and 2.5 Å, and to H within 2.45, 2.2 and 2.25, and H to O within 1.3.", "film's_making": "The film is modelled by 7 cubic, periodic and stoichiometric cells of 177 atoms, with no surface and no hydrogen of their own. A learned potential cooled each from a melt, at 30 K/ps from 1,900 to 700 K, at no pressure. Most compositions were cooled more slowly, but those like this one then tend to crystallise. 1 more of this film's cells was dropped for beginning to crystallise. r²SCAN relaxed the cells to zero pressure, though a cube keeps a shear stress of about 1 GPa, and aged them: it put a vacancy (neutral, and +2) or a proton at each O, or a hydride beside each metal atom, relaxed, undid that and relaxed again, and kept any form that was over 0.04 eV lower with no O–O or metal–metal bond. A wider search can still find lower ones. A sputtered or ALD film isn't made so, and its structure may differ.", "known_errors": "Against PySCF's r²SCAN with all electrons in 11 small molecules, the gradients at In, Ga and Zn were on average 10 to 12% too small with the usual potentials, and 2 to 4% with semicore ones, which free the next s and p shells. With either they were about 4% too small at O, and 3% too large at H. In four cells of amorphous InGaZnO₄, semicore potentials raised In's by 10%, Ga's by 9% and Zn's by 4%. No value here is corrected for that. In five defects' cells with the usual potentials, a cutoff of 600 eV or four k-points moved an element's in r²SCAN by under 1% on average. No larger cell was tried, and no second code has repeated a film.", "lab_check": "Against seven measured couplings of Zn, Ga and O in crystalline oxides and hydroxides, r²SCAN's median miss was 20%, which misses our bar of 15%, LAK's 20% and HSE06's 18%. r²SCAN's were 20 to 26% too small at three Ga, 43% at the one Zn, and up to 17% too large at three O. With semicore potentials, which we tried afterwards, its median miss was 18%. We found none at In or H, or in a film.", "series": "Quadrupole couplings: added H atoms in amorphous In–Ga–Zn oxide (In:Ga:Zn = 10:1:1)", "cell": {"name": "cell 1, site 130", "atoms_with_no_defect": "In60 Ga6 Zn6 O105", "side_Å": 13.34, "film's_density_g/cm³": 6.57}, "charge": "−1", "hydrogen_is": "H on metal", "atoms_within_4_Å_of_the_defect_or_described_below,_by_their_numbers_in_this_cell,_xyz_in_Å": "H 177: 0.00 0.00 0.00; In 16: -0.84 0.06 1.57; In 3: 0.96 -1.34 -1.09; O 93: 1.66 -1.84 0.83; O 154: -0.74 -0.87 -2.39; O 130: 1.77 0.49 -1.94; O 91: -2.55 0.85 0.02; O 86: -0.84 2.24 1.58; O 131: -1.13 -2.08 1.93; O 123: -0.55 2.82 -1.37; Ga 64: -1.80 2.68 0.04; In 22: -2.68 -0.15 -1.87; O 116: 2.32 1.48 1.85; O 112: 0.31 -0.04 3.34; O 96: -0.23 -3.26 -1.01; Zn 67: 3.22 -0.83 1.09; In 48: 1.47 2.65 -1.97; In 33: 0.97 3.16 1.62; In 13: 0.30 -3.47 1.27; O 136: -2.71 0.06 2.71", "about_this_form": ["This form came from a search for H on metal, which usually isn't the lowest at this charge: in r²SCAN a hydroxyl beside a metal–metal bond is often lower."], "nuclei": [{"nucleus": "²H of atom 177", "is": "an H on metal", "neighbours_(and_how_many_O_each_metal_has)": "In at 1.78 Å (5 O), In at 1.98 Å (5 O); nearest O at 2.61 and 2.65 Å", "C_Q_MHz": {"r²SCAN": 0.07, "LAK": 0.073, "HSE06": 0.071}, "η": {"r²SCAN": 0.19, "LAK": 0.19, "HSE06": 0.19}}, {"nucleus": "¹⁷O of atom 93", "is": "the most changed O within 4 Å", "neighbours_(and_how_many_O_each_metal_has)": "Zn at 1.88 Å (3 O), In at 2.10 Å (5 O), In at 2.17 Å (6 O)", "from_the_defect_Å": 2.61, "in_the_perfect_film": "Zn at 2.00 Å (4 O), In at 2.07 Å (5 O), In at 2.31 Å (6 O), In at 2.49 Å (6 O)", "moved_from_there_Å": 0.89, "in_the_perfect_film_in_r²SCAN": {"C_Q_MHz": 1.76, "η": 0.51}, "C_Q_MHz": {"r²SCAN": 5.39, "LAK": 5.01, "HSE06": 5.64}, "η": {"r²SCAN": 0.31, "LAK": 0.32, "HSE06": 0.29}}, {"nucleus": "¹¹⁵In of atom 16", "is": "the nearest metal to an H on metal", "neighbours": "O at 2.12, 2.18, 2.19, 2.19 and 2.44 Å; H at 1.78 Å; nearest metal Ga at 3.19 Å", "from_the_defect_Å": 1.78, "in_the_perfect_film": "O at 2.11, 2.14, 2.14, 2.25, 2.31 and 2.32 Å; nearest metal Ga at 3.20 Å", "moved_from_there_Å": 0.13, "in_the_perfect_film_in_r²SCAN": {"C_Q_MHz": 178, "η": 0.8}, "C_Q_MHz": {"r²SCAN": -220, "LAK": -219, "HSE06": -229}, "η": {"r²SCAN": 0.66, "LAK": 0.66, "HSE06": 0.67}}], "other_atoms_within_4_Å": {"columns": "the atom (and its neighbours), its distance from the defect in Å, C_Q in MHz in the perfect film in r²SCAN, the same here in r²SCAN, LAK and HSE06, and η here in r²SCAN", "rows": ["In 3 (5 O and 1 H, was 5 O) 1.98 115 -156 -154 -166 0.78", "O 154 (In4) 2.65 3.31 3.27 3.11 3.42 0.37", "O 130 (In3) 2.67 4.62 4.48 4.12 4.81 0.37", "O 91 (In3Ga) 2.68 -1.54 2.98 2.84 3.09 0.59", "O 86 (In2Ga) 2.87 4.17 3.90 3.61 4.11 0.67", "O 131 (In4, was In3) 3.06 1.99 2.33 2.18 2.47 0.42", "O 123 (In2GaZn) 3.18 3.48 3.10 2.91 3.32 0.57", "Ga 64 (5 O) 3.23 -22.0 -20.9 -21.0 -21.6 0.81", "In 22 (5 O) 3.27 193 189 189 199 0.70", "O 116 (In3, was In3Zn) 3.31 2.15 2.25 1.98 2.50 0.65", "O 112 (In3Zn) 3.36 1.76 1.70 1.51 1.88 0.56", "O 96 (In4) 3.42 2.26 2.80 2.61 2.93 0.67", "Zn 67 (3 O, was 4 O) 3.50 24.4 43.3 44.3 44.1 0.29", "In 48 (6 O) 3.62 219 194 194 204 0.42", "In 33 (5 O) 3.68 190 -163 -161 -174 0.61", "In 13 (6 O) 3.71 -349 236 233 247 0.97", "O 136 (In3Ga) 3.83 1.74 1.51 1.52 1.48 0.87"]}, "run_times": ["r²SCAN ground state, with core levels and field gradients, in VASP, 2 runs (177 to 178 atoms): 679 to 693 s each on 16 vCPUs (AMD EPYC).", "LAK ground state, with core levels and field gradients, in VASP (178 atoms): 904 s on 16 vCPUs (AMD EPYC).", "HSE06 ground state, with core levels and field gradients, in VASP (178 atoms): 2,227 s on 16 vCPUs (Intel Xeon)."]}